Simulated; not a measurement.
{"formula": "C12H8Cl2N2O4S", "space_group": "P-1", "property": "spin–orbit splittings at the band edges", "method": {"name": "r²SCAN with spin–orbit coupling", "program": "dft", "known_error": "In our tests on 11 semiconductors with no atom heavier than tellurium, r²SCAN's split-off energies were typically 5% under the measured ones (in Carrier and Wei, arXiv:cond-mat/0403409), while its gaps are usually too narrow, and its spin splittings have had only one test against measurement (Sakano et al., arXiv:1205.3005)."}, "notes": ["The bands, and so the gap, were made self-consistent with spin–orbit coupling, with no atom moved.", "The crystal has an inversion, which with time reversal keeps every level twofold, so no band's spins are split.", "Coordinates of k are in the reciprocal axes of the conventional cell.", "The remaining notes are on the crystal's structure and ground state.", "In a crystal of molecules, the gap in r²SCAN+rVV10 was typically 35 to 45% narrower than by G₀W₀ in our tests."], "values": {"r²SCAN_gap_without_the_coupling_eV": 2.28, "r²SCAN_gap_with_the_coupling_eV": 2.28, "valence_top_at": "zone-boundary point k = (0, 0, 0.5)", "conduction_bottom_at": "zone-boundary point k = (0, 0.5, 0.5)", "valence_spin_splitting_meV": 0, "valence_spin_splitting_coefficient_α_eV_Å": 0, "conduction_spin_splitting_meV": 0, "conduction_spin_splitting_coefficient_α_eV_Å": 0}, "structure": {"cell": {"a": 7.993, "b": 8.265, "c": 10.519, "alpha": 76.4, "beta": 90.26, "gamma": 86.92}, "sites": [["C", "2i", 0.0189, 0.2269, 0.2026], ["C", "2i", 0.042, 0.9318, 0.7738], ["C", "2i", 0.0364, 0.9454, 0.1738], ["C", "2i", 0.1606, 0.2633, 0.1271], ["C", "2i", 0.1765, 0.9799, 0.0969], ["C", "2i", 0.2372, 0.1376, 0.0752], ["C", "2i", 0.2894, 0.4371, 0.3997], ["C", "2i", 0.3144, 0.3614, 0.5313], ["C", "2i", 0.4063, 0.3997, 0.3115], ["C", "2i", 0.4514, 0.2527, 0.578], ["C", "2i", 0.4349, 0.7805, 0.5132], ["C", "2i", 0.4558, 0.7107, 0.6459], ["H", "2i", -0.0113, 0.8225, 0.1914], ["H", "2i", 0.045, 0.675, 0.7608], ["H", "2i", 0.152, 0.9595, 0.7145], ["H", "2i", 0.1849, 0.5261, 0.3672], ["H", "2i", 0.2397, 0.8863, 0.0547], ["H", "2i", 0.3664, 0.7385, 0.7158], ["H", "2i", 0.47, 0.1986, 0.6815], ["H", "2i", 0.4985, 0.458, 0.1261], ["O", "2i", 0.0918, 0.5694, 0.1333], ["O", "2i", 0.2746, 0.5155, 0.9553], ["O", "2i", 0.3908, 0.1138, 0.8961], ["O", "2i", 0.5031, 0.2306, 0.0371], ["N", "2i", 0.3875, 0.1647, 0.9963], ["N", "2i", 0.3938, 0.4775, 0.1768], ["S", "2i", 0.2238, 0.4723, 0.0895], ["Cl", "2i", 0.1729, 0.4095, 0.6433], ["Cl", "2i", 0.2597, 0.9117, 0.4586]], "relaxed_in": "r²SCAN+rVV10", "starting_structure": "a measured one from the Crystallography Open Database"}, "ground_state": {"method": "r²SCAN+rVV10", "program": "dft", "energy_above_hull_meV_per_atom": 424, "magnetic_order": "none"}, "notes_on_the_results": {"notes": ["Without the coupling, neither edge is a threefold level that lies clear of the other bands, so no split-off energy is given.", "The remaining notes are on the crystal's structure and ground state.", "Its volume ends 6% smaller than in the measured structure from which it began. The calculation leaves out thermal and zero-point expansion."]}, "run_times": {"this_property": ["r²SCAN single point, 2 runs (58 atoms): 6 s (18 k-points) and 35 s (72 k-points) on 16 vCPUs.", "r²SCAN single point with band energies, 2 runs (58 atoms, 18 k-points): 14 s (bands at 46 k-points) and 80 s (bands at 96 k-points) on 16 vCPUs.", "r²SCAN+SOC single point with band energies (58 atoms, 18 k-points, with a search for the band edges over many further k-points): 23 s on 16 vCPUs (AMD EPYC).", "Together these used 42 vCPU-minutes."]}}